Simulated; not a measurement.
{"formula": "Mg2ZrS4", "space_group": "P4_122", "property": "band gap under pressure", "method": {"name": "r²SCAN, from cells of slightly less and more volume with the shape and atoms relaxed, at 0 K", "program": "dft", "known_error": "In our tests of r²SCAN on nine mostly stiff crystals without moments, the gap's dE/d ln V was on average 1.0 eV from the measured one and its dE/dP 7 meV per GPa, though a soft crystal's error per GPa can be many times that."}, "notes": ["The remaining notes are on the crystal's structure and ground state.", "The gap in r²SCAN is typically 20 to 30% too narrow, by our tests."], "structure": {"cell": {"a": 7.562, "c": 10.611}, "sites": [["Mg", "4a", 0, 0.2461, 0], ["Mg", "4c", 0.2494, 0.2494, 0.375], ["Zr", "4b", 0.5, 0.2359, 0], ["S", "8d", 0.0158, 0.2516, 0.7555], ["S", "8d", 0.2552, 0.4844, 0.9919]], "relaxed_in": "r²SCAN", "starting_structure": "a calculated one from the Alexandria database"}, "values": {"gap_slope_with_pressure_meV_per_GPa": -14.3, "gap_slope_with_log_volume_eV": 1.02, "least_direct_gap_slope_with_log_volume_eV": 1.02, "hydrostatic_bulk_modulus_GPa": 71.1}, "ground_state": {"method": "r²SCAN", "program": "dft", "energy_above_hull_meV_per_atom": 22, "band_gap_eV": 1.87, "magnetic_order": "none"}, "notes_on_the_results": {"notes": ["With 2% less and more volume (steps of 0.02 in ln V), and the shape and atoms relaxed, the pressure changes by +1.48 and −1.36 GPa, which is a bulk modulus of 71.1 GPa. Each 1% of volume changes a by 0.33% and c by 0.34%.", "The r²SCAN gap changes by −21 meV when squeezed and by +19 meV when stretched, so dE/d ln V is 1.02 eV and dE/dP is −14.3 meV per GPa.", "The gap stays direct, so the least direct gap has nearly the same slope."]}, "run_times": {"this_property": ["r²SCAN relaxation in a fixed cell, 5 runs (28 atoms, 64 k-points): from 14 s (1 step) to 24 s (4 steps) on 16 vCPUs (AMD EPYC), summing to 93 s.", "r²SCAN single point with band energies, 3 runs (28 atoms, 3×3×3 k-mesh, bands at 21 k-points): 13 to 14 s each on 16 vCPUs (AMD EPYC), summing to 40 s.", "Together these used 35 vCPU-minutes."]}}